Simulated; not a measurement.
{"formula": "Ca2Al2O5", "space_group": "Fmmm", "property": "point defect", "of": {"defect": "Cl on O's site", "site": ["O", "16n", 0.2185, 0, 0.1082]}, "method": {"name": "HSE06 supercell at one k-point, with the atoms held where r²SCAN left them after a search in PBEsol, and corrected for its size", "program": "VASP 6.6.1, with our DFT code for the band gap and the permittivities, and pydefect 0.10.1 for the correction"}, "notes": ["Only the nearest neighbours are listed, so longer bonds may be left out.", "The remaining notes are on the crystal's structure and ground state.", "The crystal lies 28 meV per atom above another structure of this formula, a measured one (COD 9002389) in space group Ima2.", "The gap in r²SCAN is typically 20 to 30% too narrow, by our tests."], "caution": "Some of these results are doubtful; see the notes after them.", "structure": {"cell": {"a": 7.439, "b": 7.616, "c": 14.447}, "sites": [["Ca", "16m", 0, 0.227, 0.1437], ["Al", "8d", 0.25, 0, 0.25], ["Al", "8g", 0.3232, 0, 0], ["O", "8f", 0.25, 0.25, 0.25], ["O", "8h", 0, 0.3356, 0], ["O", "8i", 0, 0, 0.2619], ["O", "16n", 0.2185, 0, 0.1082]], "relaxed_in": "r²SCAN", "starting_structure": "a calculated one from the Alexandria database"}, "values": {"host_band_gap_eV": 5.16, "stable_charges": null, "transition_levels": [{"charges": "+1/-1", "above_valence_band_eV": null, "below_conduction_band_eV": null}]}, "ground_state": {"method": "r²SCAN", "program": "our DFT code", "energy_above_hull_meV_per_atom": 28, "magnetic_order": "none"}, "notes_on_the_results": {"notes": ["Charges from +1 to −1 were calculated, in a supercell of 90 atoms whose images lie 11.0 Å apart. There, at one mean-value k-point, away from Γ, VASP relaxed 13 defect structures with PBEsol, and then, with r²SCAN, the best at each charge that the defect held. A relaxation stops, often at its first step in the second functional, once it is predicted to gain under 4 meV more in the first or 8 meV in the second, and that gain is counted. One that runs out of steps may have up to 50 meV left. The size correction (after Kumagai and Oba) uses a static permittivity of 9.8 to 11.7 by axis. Of three sites it is on the one that is lowest at a charge of +1, by 0.92 and 1.27 eV in PBEsol. Its other charges were started only there, and on another site its levels may differ. Of the four sites that O has, only three were calculated.", "VASP then ran HSE06 on two of the defect's structures and on the perfect cell, with the atoms held. Those are the states that were stable in r²SCAN or might become so, and the hybrid hasn't tested any other charge. The valence-band top is the perfect cell's highest level, moved by r²SCAN's step from its k-point to the true top, and the gap of 5.2 eV is HSE06's by our DFT code.", "As the Fermi level rises through the gap, the defect's charge seems to go from +1 to −1. (+1/−1) isn't settled: at a charge of 0, the search for a trapped electron found only one that has at most a quarter of its orbital on any one atom, and whose depth this method can't give. Such a carrier can still be a small polaron that one atom shares with its neighbours. By r²SCAN or r²SCAN+rVV10, with the self-interaction taken out, most that we examined had over two thirds of their orbital on seven atoms. Whatever that state's energy, the charges +1 and −1 cross 4.78 eV above the valence-band top and 0.37 eV below the conduction-band bottom, so the donor level is at least that deep. The charge of −1 may not be stable at all, since the state at a charge of 0 may lie lower.", "Counting from the valence-band top, the study from r²SCAN's energies, in the same gap, has (+1/−1) unsettled at 4.79 eV.", "At a charge of +1, it has 1 Al at 2.10 Å and 2 Ca at 2.63 Å, where O had 2 Al at 1.75 to 2.06 Å and 2 Ca at 2.43 Å (of which 1 Al is now 2.63 Å away), and lies 0.3 Å off the site. At a charge of −1, it has 2 Al at 2.21 to 2.53 Å and 3 Ca at 2.53 to 2.92 Å, where O had 2 Al at 1.75 to 2.06 Å and 3 Ca at 2.43 to 3.00 Å, and lies 0.3 Å off the site, and one Al atom has moved 0.7 Å away from the defect's site.", "HSE06 often makes so wide a gap too narrow, by a few tenths of an eV or, in the widest, by over 2 eV, so levels may lie further from one edge or both than is given, and one just inside the true gap may be missed."], "on_the_method": {"known_error": "Twenty donors' levels were 0.13 eV from measured ones on average, but the eight deeper than 0.1 eV were 0.3 off and the worst 1.2."}}, "run_times": {"this_property": ["Our DFT code, r²SCAN single point (18 atoms, 45 k-points): 8 s on 4 vCPUs (AMD EPYC).", "Our DFT code, HSE06 single point (18 atoms, 32 k-points): 25 s on 16 vCPUs (AMD EPYC).", "Our DFT code, r²SCAN single point with band energies (18 atoms, 96 k-points, bands at 4 k-points): 15 s on 4 vCPUs (AMD EPYC).", "Our DFT code, r²SCAN DFPT Γ-point phonons, permittivity and Born charges with their ground state (18 atoms, 45 k-points, further k-points of its own for the field's response): 24 s on 16 vCPUs (AMD EPYC).", "pydefect, finite-size charge corrections, 18 runs: 2 to 3 s each on 4 vCPUs, summing to 45 s.", "Its runs, timed or not, include those on the perfect crystal, and the semilocal search for the defect's structures."]}}